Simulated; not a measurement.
{"series": "Ru adatoms on Au(111), under strain", "what_changes": "the biaxial strain", "about": "These values are gathered from the members' own records, and the series may have further members that aren't given here. A pair of members is compared in the methods that have both. The methods disagree on it if two put it in opposite orders, each by more than any stated margin, and it's otherwise too close to tell if one is within that margin. Signs are counted likewise. A percentage is null where the mean size is within the margin. Agreement between methods doesn't show that they're right.", "quantities": [{"quantity": "barrier for hopping, in the easiest direction, in eV", "methods_and_checks": [{"for": ["3% of biaxial compression", "1.5% of biaxial compression", "1.5% of biaxial tension", "3% of biaxial tension"], "about": "Plane-wave PAW in the DFT code. Sites and paths were searched on a learned potential that was corrected to each member's first method, and were converged in every semilocal one, while any hybrid's values are single points. A barrier for hopping is the highest saddle on the lowest route that was found from the adatom's lowest site to a copy of it, less that site's energy. On flat faces, mostly of metals, r²SCAN+rVV10's barriers have a median error of 26% against 87 measurements, which misses our mark of 20%. No strained, capped, alloyed or partly covered metal was among them."}, {"for": ["no strain"], "about": "Plane-wave PAW in the DFT code. Sites and paths were searched on a learned potential that was corrected to each member's first method, and were converged in every semilocal one, while any hybrid's values are single points. A barrier for hopping is the highest saddle on the lowest route that was found from the adatom's lowest site to a copy of it, less that site's energy. On flat faces, mostly of metals, r²SCAN+rVV10's barriers have a median error of 26% against 87 measurements, which misses our mark of 20%."}], "members": [{"member": "3% of biaxial compression", "r²SCAN+rVV10": 0.106, "PBEsol": 0.059, "RPBE": 0.125}, {"member": "1.5% of biaxial compression", "r²SCAN+rVV10": 0.053, "PBEsol": 0.085, "RPBE": 0.057}, {"member": "no strain", "r²SCAN+rVV10": 0.086, "PBEsol": 0.099, "RPBE": 0.073}, {"member": "1.5% of biaxial tension", "r²SCAN+rVV10": 0.106, "PBEsol": 0.11, "RPBE": 0.088}, {"member": "3% of biaxial tension", "note": "Its own record lists a doubt, and the adatom is only metastable on the surface. A rearranged structure has an adsorption energy of -4.31 eV in r²SCAN+rVV10.", "r²SCAN+rVV10": 0.114, "PBEsol": 0.121, "RPBE": 0.076}], "agreement": {"margin": 0.02, "all methods": {"on_each_member's_sign": {"agree": 5, "disagree": 0}, "on_each_pair's_order": {"agree": 1, "disagree": 4, "too_close_to_tell": 5}}, "PBEsol against r²SCAN+rVV10": {"on_each_member's_sign": {"agree": 5, "disagree": 0}, "on_each_pair's_order": {"agree": 3, "disagree": 1, "too_close_to_tell": 6}, "mean_difference": 0.0018, "mean_absolute_difference_as_percent_of_the_mean_size": 22.2, "mean_absolute_difference_in_changes_between_members_as_percent_of_their_mean_size": 117.6}, "RPBE against r²SCAN+rVV10": {"on_each_member's_sign": {"agree": 5, "disagree": 0}, "on_each_pair's_order": {"agree": 2, "disagree": 0, "too_close_to_tell": 8}, "mean_difference": -0.0092, "mean_absolute_difference_as_percent_of_the_mean_size": 19.8, "mean_absolute_difference_in_changes_between_members_as_percent_of_their_mean_size": 95.8}}}, {"quantity": "adsorption energy, in eV", "methods_and_checks": ["Plane-wave PAW in the DFT code. Sites and paths were searched on a learned potential that was corrected to each member's first method, and were converged in every semilocal one, while any hybrid's values are single points. An adsorption energy is from the clean slab and the free atom, and is negative where the atom binds. Against 26 measured adsorption energies of metal atoms, nearly all on metals, r²SCAN+rVV10's median error is 26% (0.53 eV; always guessing the measured median gives 15%), and it binds too strongly in 21. That misses our mark of 10%."], "members": [{"member": "3% of biaxial compression", "r²SCAN+rVV10": -3.19, "PBEsol": -3.592, "RPBE": -2.565}, {"member": "1.5% of biaxial compression", "r²SCAN+rVV10": -3.134, "PBEsol": -3.633, "RPBE": -2.476}, {"member": "no strain", "r²SCAN+rVV10": -3.263, "PBEsol": -3.746, "RPBE": -2.561}, {"member": "1.5% of biaxial tension", "r²SCAN+rVV10": -3.397, "PBEsol": -3.829, "RPBE": -2.668}, {"member": "3% of biaxial tension", "note": "Its own record lists a doubt, and the adatom is only metastable on the surface. A rearranged structure has an adsorption energy of -4.31 eV in r²SCAN+rVV10.", "r²SCAN+rVV10": -3.506, "PBEsol": -3.934, "RPBE": -2.785}], "agreement": {"margin": 0.02, "all methods": {"on_each_member's_sign": {"agree": 5, "disagree": 0}, "on_each_pair's_order": {"agree": 8, "disagree": 1, "too_close_to_tell": 1}}, "PBEsol against r²SCAN+rVV10": {"on_each_member's_sign": {"agree": 5, "disagree": 0}, "on_each_pair's_order": {"agree": 9, "disagree": 1}, "mean_difference": -0.449, "mean_absolute_difference_as_percent_of_the_mean_size": 13.6, "mean_absolute_difference_in_changes_between_members_as_percent_of_their_mean_size": 26.2}, "RPBE against r²SCAN+rVV10": {"on_each_member's_sign": {"agree": 5, "disagree": 0}, "on_each_pair's_order": {"agree": 9, "disagree": 0, "too_close_to_tell": 1}, "mean_difference": 0.687, "mean_absolute_difference_as_percent_of_the_mean_size": 20.8, "mean_absolute_difference_in_changes_between_members_as_percent_of_their_mean_size": 28.5}}}, {"quantity": "barrier for exchange with a surface atom, in eV", "methods_and_checks": ["Plane-wave PAW in the DFT code. Sites and paths were searched on a learned potential that was corrected to each member's first method, and were converged in every semilocal one, while any hybrid's values are single points. In an exchange the adatom takes a surface atom's place, and that atom becomes the adatom. On flat faces, mostly of metals, r²SCAN+rVV10's barriers have a median error of 26% against 87 measurements, which misses our mark of 20%. No strained, capped, alloyed or partly covered metal was among them."], "members": [{"member": "1.5% of biaxial tension", "r²SCAN+rVV10": 0.713, "PBEsol": 0.662, "RPBE": 0.389}, {"member": "3% of biaxial tension", "note": "Its own record lists a doubt, and the adatom is only metastable on the surface. A rearranged structure has an adsorption energy of -4.31 eV in r²SCAN+rVV10.", "r²SCAN+rVV10": 0.386, "PBEsol": 0.28, "RPBE": 0.087}], "agreement": {"margin": 0.02, "all methods": {"on_each_member's_sign": {"agree": 2, "disagree": 0}, "on_each_pair's_order": {"agree": 1, "disagree": 0}}, "PBEsol against r²SCAN+rVV10": {"on_each_member's_sign": {"agree": 2, "disagree": 0}, "on_each_pair's_order": {"agree": 1, "disagree": 0}, "mean_difference": -0.0785, "mean_absolute_difference_as_percent_of_the_mean_size": 14.3, "mean_absolute_difference_in_changes_between_members_as_percent_of_their_mean_size": 16.8}, "RPBE against r²SCAN+rVV10": {"on_each_member's_sign": {"agree": 2, "disagree": 0}, "on_each_pair's_order": {"agree": 1, "disagree": 0}, "mean_difference": -0.311, "mean_absolute_difference_as_percent_of_the_mean_size": 56.7, "mean_absolute_difference_in_changes_between_members_as_percent_of_their_mean_size": 7.6}}}]}